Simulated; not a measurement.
{"material": "amorphous Si₈₁La₁₉ oxynitride with 18% N", "family": "silicate, aluminate and oxynitride glasses", "design": {"Al": 0, "Mg": 0, "Sr": 0, "La": 19, "Y": 0, "Sc": 0, "Ta": 0, "Ti": 0, "nitrogen": 18}, "nominal_atomic_percent": {"Si": 29.48, "La": 6.92, "O": 52.16, "N": 11.45}, "method": "A learned potential (a NEP fitted to r²SCAN) cooled 16 melts of about 400 atoms from 4064 K at 7 K/ps in LAMMPS. Anions were kept from pairing in the melts, and any percentage of N in the name is of the anions. The densities and neighbours are the potential's, at 300 K, over the 16 that stayed amorphous. The mean coordination counts the anions around a cation, which lie within 3.2 Å of La and 2.1 Å of Si, or 0.1 Å more for nitrogen. The neighbours are counted in the same way. The rest are means over small cells, which the potential quenched faster. r²SCAN in the DFT code relaxed the atoms without spin, in a cell whose volume the potential had set, and HSE06 was run on the result. A gap lies between a cell's highest filled and lowest empty levels at Γ, so tail and defect states count. The formation energy is from the elements' crystals and O₂ and N₂ molecules, with no correction. The quench is many orders of magnitude faster than any real melt's, and the glass has no hydrogen or pores, so a deposited film may be denser or lighter. This composition may crystallise, unmix or lose nitrogen when it is really melted.", "check_against_measurements": {"summary": "This method's density was compared with 56 measurements on bulk silicate, aluminate and oxynitride glasses, of which 23 were new after the potential's last refit. It was 4% low on average and 11% low at worst, in the only glass with Ta, and a change between two glasses was off by 3.7% (root mean square). Only one glass had Ti, and every one with nitrogen also had Mg, Sr, Sc, Y or La. The number density is the same quantity over the known mean mass, so it has the same errors. No deposited film was compared, and nor was any gap, formation energy or coordination number.", "properties": {"density": {"bar": "met", "least_change_taken_as_resolved": "8%"}, "number density": {"bar": "met", "least_change_taken_as_resolved": "8%"}}}, "density_g_per_cm3": {"mean": 3.257, "standard_error": 0.011}, "atoms_per_nm3": {"mean": 70.462, "standard_error": 0.204}, "mean_coordination": {"mean": 4.524, "standard_error": 0.009}, "formation_energy_ev_per_atom": {"mean": -2.685, "standard_error": 0.012}, "r2scan_gap_ev": {"mean": 3.576, "standard_error": 0.15}, "hse06_gap_ev": {"mean": 4.763, "standard_error": 0.123}, "each_glass_density_g_per_cm3": [3.258, 3.237, 3.242, 3.292, 3.317, 3.255, 3.263, 3.308, 3.217, 3.257, 3.309, 3.217, 3.174, 3.33, 3.186, 3.246], "neighbours": {"La": {"O": {"number": 5.632, "distance_angstrom": 2.583}, "N": {"number": 1.108, "distance_angstrom": 2.659}}, "Si": {"O": {"number": 3.026, "distance_angstrom": 1.639}, "N": {"number": 0.977, "distance_angstrom": 1.72}}}, "small_cells": {"asked": 6, "relaxed": 6, "with_hse06": 6, "whose_relaxation_ended_early": 0, "with_crystalline_order": 0}, "run_times": ["a learned potential's quench at 7 K/ps in LAMMPS, 4 melts to a run, 4 runs (399 to 401 atoms): 4,328 to 5,704 s each on 4 vCPUs (AMD EPYC).", "a learned potential's quench of 6 small cells in LAMMPS (80 atoms): 199 s on 4 vCPUs (AMD EPYC).", "r²SCAN relaxation, 6 runs (77 to 82 atoms): 31 to 99 s each on 16 vCPUs (AMD EPYC, Intel Xeon).", "r²SCAN single point, 6 runs (77 to 82 atoms): 5 to 8 s each on 16 vCPUs (AMD EPYC, Intel Xeon).", "HSE06 single point, 6 runs (77 to 82 atoms): 12 to 28 s each on 16 vCPUs (AMD EPYC, Intel Xeon)."]}